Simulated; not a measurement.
{"formula": "K2Yb2BiSb", "space_group": "P4mm", "property": "Mössbauer parameters", "of": {"nucleus": "121Sb"}, "method": {"name": "r²SCAN+rVV10", "program": "dft", "known_error": "In our tests its isomer shifts missed 16 measured ones by 0.5 mm/s on average, and its quadrupole couplings missed 83 measured ones of various elements, three of them Sb's, by 10% in the median."}, "notes": ["The parameters are for atoms at rest. Velocities are for the γ ray of 37.13 keV. The coupling is eQVzz, for the ground level's tabulated quadrupole moment Q of −543 mb (Stone, IAEA, INDC(NDS)-0833, 2021).", "The isomer shift is against InSb, from the density at the nucleus by a straight line that is fitted to the measured shifts of 16 sites. In our tests that line put InSb itself at +0.47 mm/s, and not at zero. How well it ranks similar crystals hasn't been tested.", "Spin–orbit coupling is left out, which can move the gradients at and beside Yb, Bi and Sb. In our tests it moved some heavy elements' by next to nothing, and Bi's in Bi₂Se₃ by over half.", "The remaining notes are on the crystal's structure and ground state.", "r²SCAN binds trivalent Yb too weakly, by about 0.6 eV for each Yb atom beyond its usual error, and divalent YbCl₂ by 0.4, in our tests against measurement.", "r²SCAN puts ytterbium's filled 4f states too high, so the real gap may be much wider than r²SCAN's.", "With spin–orbit coupling a gap in r²SCAN+rVV10 is usually too narrow, so it needn't be nearer the real one than the gap without."], "values": {"sites": {"Sb": {"isomer_shift_mm_per_s": 1.32, "quadrupole_coupling_mm_per_s": -1.78, "Vzz_1e21_V_per_m2": 4.07, "asymmetry": 0, "Vzz_axis": "along c"}}}, "structure": {"cell": {"a": 5.226, "c": 8.397}, "sites": [["K", "1a", 0, 0, 0], ["K", "1b", 0.5, 0.5, 0.2685], ["Yb", "2c", 0.5, 0, 0.6396], ["Bi", "1a", 0, 0, 0.4239], ["Sb", "1b", 0.5, 0.5, 0.8438]], "relaxed_in": "r²SCAN+rVV10", "starting_structure": "a calculated one from the Open Quantum Materials Database"}, "ground_state": {"method": "r²SCAN+rVV10", "program": "dft", "energy_above_hull_meV_per_atom": 26, "magnetic_order": "none"}, "notes_on_the_results": {"notes": ["By Löwdin's projections, Sb's valence shell holds 1.50 s and 4.17 p electrons, of which the p orbital along the axis of Vzz holds 1.38 electrons, and the two across it 1.40 each on average. These counts move charge from anions to cations, so they compare only between sites with like neighbours, and to about 0.03 electron. In our tests an imbalance of under 0.2 electron followed the gradient poorly. In a few test crystals an s electron was worth about −19 mm/s of shift, and a p electron +1.", "The remaining notes are on the crystal's structure and ground state.", "Spin–orbit coupling takes the ground state's density of states at the Fermi level from 0.00 to 11.52 per eV per atom."]}, "run_times": {"this_property": ["r²SCAN+rVV10 single point with electric field gradients (6 atoms, 150 k-points): 36 s on 4 vCPUs (Intel Xeon).", "r²SCAN+rVV10 single point (6 atoms, 150 k-points): 46 s on 4 vCPUs (AMD EPYC).", "Together these used 5.5 vCPU-minutes."]}}